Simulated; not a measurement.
{"formula": "IrSiS", "space_group": "P2_1/c", "property": "point defect", "of": {"defect": "Si vacancy"}, "method": {"name": "r²SCAN supercell at one k-point, searched from several starting structures in PBEsol, corrected for its size, and set against HSE06's band edges", "program": "VASP 6.6.1, with our DFT code for the band edges and the permittivity, and pydefect 0.10.1 for the correction"}, "notes": ["Charges from +2 to −4 were calculated, in a supercell of 72 atoms whose images lie 11.2 Å apart. There, at one mean-value k-point, away from Γ, VASP relaxed 18 defect structures with PBEsol, and then, with r²SCAN, the best at each charge that the defect held. A relaxation stops, often at its first step in the second functional, once it is predicted to gain under 4 meV more in the first or 8 meV in the second, and that gain is counted. One that runs out of steps may have up to 50 meV left. The size correction (after Kumagai and Oba) uses a static permittivity of 15.9 to 17.2 by axis.", "Each charge's spin was chosen at a k-point that splits degenerate levels, and in PBEsol unless another came close there, so a higher one may be the true one.", "The remaining notes are on the crystal's structure and ground state.", "The gap in r²SCAN is typically 20 to 30% too narrow, by our tests."], "caution": "Some of these results are doubtful; see the notes after them.", "structure": {"cell": {"a": 5.861, "b": 5.896, "c": 5.954, "beta": 111.6}, "sites": [["Ir", "4e", 0.2283, 0.005, 0.2079], ["Si", "4e", 0.1606, 0.1304, 0.8164], ["S", "4e", 0.3392, 0.6126, 0.1355]], "relaxed_in": "r²SCAN", "starting_structure": "a guess, made by putting other elements into another crystal's structure, and relaxing or resizing it with learned potentials"}, "values": {"host_band_gap_eV": 1.81, "stable_charges": [1, 0, -1, -2], "further_charges_may_be_stable": true, "transition_levels": [{"charges": "+1/0", "above_valence_band_eV": null, "below_conduction_band_eV": null}, {"charges": "0/-1", "above_valence_band_eV": null, "below_conduction_band_eV": null}, {"charges": "-1/-2", "above_valence_band_eV": 1.24, "below_conduction_band_eV": 0.58}], "formation_energy_with_fermi_level_at_valence_band_top_eV": {"+1": null, "0": null, "-1": 4.25, "-2": 5.49, "-3": 7.35}, "formation_energy_with_fermi_level_in_mid_gap_eV": 3.35, "growth_for_these_energies": {"favours_the_defect": "most", "chemical_potentials_from_elements_at_0_K_eV": {"Si": -1.22}, "in_equilibrium_with": ["solid IrS₂ from the Materials Project", "solid Ir₃Si₂ (structure by analogy)"]}, "opposite_growth": {"chemical_potentials_from_elements_at_0_K_eV": {"Si": -0.88}, "in_equilibrium_with": ["solid SiS₂ from the Materials Project", "solid IrSi from the Materials Project"], "adds_to_formation_energy_eV": 0.34}, "unpaired_electrons": {"+1": 1, "0": null, "-1": 1, "-2": null}}, "ground_state": {"method": "r²SCAN", "program": "our DFT code", "energy_above_hull_meV_per_atom": 0, "magnetic_order": "none"}, "notes_on_the_results": {"notes": ["Aligned by the mean electrostatic potential, HSE06's valence-band top lies 0.35 eV below r²SCAN's, and its conduction-band bottom 0.18 eV above r²SCAN's, whose gap is 1.28 eV with the supercell's settings. These values leave out spin–orbit coupling, which narrows the ground state's gap by 0.08 eV. Unless it is said below, a deep level stays put while those edges move, so its depth changes by that edge's shift.", "It isn't clear whether one of its orbitals shifts with a band edge from r²SCAN to HSE06, which leaves its acceptor level (between 0.47 and 0.81 eV above the valence-band top) unsettled.", "At a charge of 0, with two unpaired electrons and 58% of the atoms' spin on two Ir, its nearest S (at first 2.27 Å away) moves about 0.1 Å inwards, and its 3 nearest Ir (at first 2.32 to 2.37 Å away) move by under 0.05 Å on average. At a charge of −1, with one unpaired electron and 65% of the atoms' spin on two Ir, its nearest S (at first 2.27 Å away) moves about 0.1 Å inwards, and its 3 nearest Ir (at first 2.32 to 2.37 Å away) move about 0.1 Å outwards. At a charge of +1, with one unpaired electron and 45% of the atoms' spin on one S and one Ir, its nearest S (at first 2.27 Å away) moves by under 0.05 Å on average, and its 3 nearest Ir (at first 2.32 to 2.37 Å away) move by up to 0.1 Å outwards and 0.2 Å inwards. At a charge of −2, its nearest S (at first 2.27 Å away) moves about 0.05 Å inwards, and its 3 nearest Ir (at first 2.32 to 2.37 Å away) move about 0.1 Å outwards.", "At a charge of 0 the defect can capture an electron from the conduction-band bottom, which frees 1.00 eV. Its luminescence isn't settled, since its level (0/−1) turns on whether one of its orbitals moves with a band edge, which is in doubt, so these numbers are only for information. The atoms then move, by 2.6 amu^½ Å in mass-weighted distance, and give 0.08 eV to phonons, so the emission peaks at 0.93 eV. Of that relaxation, 0.02 eV is the correction for the cell's size, mostly for the ions' polarisation beyond it. The motion and its forces are only those within the cell. They relax too little within the cell for the phonons' energy to be told from noise, but by a classical estimate the band is 0.15 eV wide at half its height at 300 K. As it came, that energy is 31 meV, for a Huang–Rhys factor of 2.5, which is only for information. The two states' parabolas cross 2.8 eV up, which is the classical barrier to capture without light. Any error in HSE06's gap passes into these energies.", "The spin isn't settled, since with no unpaired electrons the charge of 0 lies only about 0.01 eV higher than with two; and with two unpaired electrons the charge of −2 lies only about 0.15 eV higher than with none. This method has missed carriers that trap themselves on low-spin Co in its oxides, so it may miss one on Ir here, and a level near a band edge may in truth be deeper.", "These numbers aren't settled, and are only for information. With the Fermi level at the valence-band top, the formation energy came out at 3.51 eV at a charge of +2, 2.98 eV at +1, 3.44 eV at 0 and 9.75 eV at −4. Counted from the valence-band top, the runs put the level (+1/0) at 0.47 eV and the level (0/−1) at 0.81 eV."], "on_the_method": {"known_error": "This sort of defect wasn't checked systematically, but donors' levels deeper than 0.1 eV were 0.4 eV from measured ones on average, and anion vacancies' 0.6 eV; formation energies were 0.5 eV off for Schottky and Frenkel pairs, nearly all in halides, and a like calculation of neutral oxygen vacancies was 0.8 eV off."}}, "run_times": {"this_property": ["Our DFT code, r²SCAN single point (12 atoms, 48 k-points): 5 s on 4 vCPUs (AMD EPYC).", "Our DFT code, HSE06 single point with band energies (12 atoms, 80 k-points, bands at 7 k-points): 2.7 min on 16 vCPUs (Intel Xeon).", "Our DFT code, r²SCAN single point with band energies (12 atoms, 96 k-points, bands at 4 k-points): 16 s on 4 vCPUs (Intel Xeon).", "Our DFT code, r²SCAN DFPT Γ-point phonons, permittivity and Born charges with their ground state (12 atoms, 128 k-points, further k-points of its own for the field's response): 1.7 min on 16 vCPUs (AMD EPYC).", "pydefect, finite-size charge corrections, 25 runs: 1 to 3 s each on 4 vCPUs (AMD EPYC), summing to 55 s.", "Its runs, timed or not, include those on the perfect crystal, and any on an element, but not those behind its hull of competing phases."]}}